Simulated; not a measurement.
{"material": "amorphous SiO₂/largely crystalline HfO₂ with an oxide layer of 75% Y and 25% Li", "family": "dipole layers between amorphous silica and largely crystalline hafnia", "design": {"dopant": "Li", "codopant": "Y", "share": 75}, "added_cations_1e14_per_cm2": {"Li": 1.81, "Y": 5.44}, "method": "Learned potentials made this structure. NEP89 quenched the two films, and PET-MAD relaxed them, and then, with every mass set to 25 u, melted the middle of the stack at 5000 K, held it at 3200 K for 4.5 ps, cooled it to 1400 K in 9 ps and then to 100 K, and relaxed it. r²SCAN at 500 eV (PAW, Γ point, dipole correction) then relaxed it for up to 12 steps, towards 0.12 eV/Å. Atoms tagged 0 stayed where the potentials put them, and those tagged 2 moved as one body. The undoped stacks' and crystalline oxides' values were calculated beforehand in the DFT code, with the same PAW files. A threshold shift is the vacuum step of a blank, which is the same stack with a layer of HfO₂, less this stack's.", "check_against_measurements": "This method missed its check: for six elements, differences between mean shifts were 0.32 V off, where 0.25 was allowed and predicting no change gives 0.44. That supports a large change's direction, and not its size. The other quantities are unchecked. No measured shift was compared for Li. Measured with Y alone, in other stacks: −0.14 V for 0.1 nm of its oxide, and −0.22 V for 0.7 nm (Zheng et al., IEEE Transactions on Electron Devices, 2022).", "limits": "There is no silicon channel, gate metal or fixed charge, and the layer was put at the interface by hand. The potentials have no explicit long-range electrostatics. PET-MAD's energies favour large dipoles more than r²SCAN's do, so it probably exaggerates differences between layers. The slab's free faces can set its gap. The melt's height is fixed by an assumed volume for each oxide, which the added thickness mostly repeats.", "note": "This is one small glass. Its step scatters from glass to glass by 0.6 to 1.2 V, depending on the layer, so only the mean of many is a prediction. A state's shares are as the DFT code divides it among the atoms, and another division would give other shares.", "zero_of_the_shifts": "The blank only adds HfO₂ to HfO₂, which should shift nothing, yet its vacuum step lies 0.26 ± 0.05 V from that of the stack with no layer, for an unknown cause. So the zero of these shifts is unsure by about that much, and those from the blank were mostly more negative than the measured ones.", "threshold_shift_of_all_cells_V": {"mean": -0.529, "standard_error": 0.073, "cells": 128, "mean_from_the_stack_with_no_layer": -0.265}, "r2SCAN": {"vacuum_step_hafnia_less_silica_eV": -1.403, "slab_gap_eV": 4.279, "highest_filled_state_shares": {"O": 0.94, "Si": 0.0, "Hf": 0.02, "Y": 0.03, "Li": 0.0}, "lowest_empty_state_shares": {"O": 0.4, "Si": 0.0, "Hf": 0.6, "Y": 0.0, "Li": 0.0}, "threshold_shift_V": 0.008, "largest_force_left_eV_per_angstrom": 0.076, "dopants": {"Li": {"effective_coordination_number": 2.75, "oxygen_bond_angstrom": 1.956, "share_of_its_oxygens_on_Si": 0.33, "share_of_its_oxygens_on_Hf": 0.67}, "Y": {"effective_coordination_number": 4.95, "oxygen_bond_angstrom": 2.252, "share_of_its_oxygens_on_Si": 0.35, "share_of_its_oxygens_on_Hf": 0.65}}, "Si_O_Si_bridges": 42, "oxygens_on_one_Si": 12, "O_O_bonds": 0}, "structure_from_the_learned_potentials": {"cell_angstrom": [10.5, 10.5, 29.0], "elements": "O O Si O Si O O O O O Si Si O O O O O O O Si O O Si O O O O O Si O O O O Si O Si O Si O O Si O O O Si O O O Si O Si Si Si Si Si O O O O O O O O O Si Si Si Si O Si O Si O O O Hf O O O O O O O Hf Hf O O O O O Hf Hf O O O O O O Hf Hf O O Hf O Hf O O Hf Hf O Hf Hf O O Hf O Hf O O Hf O O O O O O Hf O Hf O O Hf O O O Hf O Hf Hf O O Hf Hf O O O O Y O O Li O Y Y Li O O Y O Y O Y", "tags": "111011001000011111000100110010101011101010011011010000000011000001111111212212121112222111212211112111111221122112221222212122221122111211222112111111111111111111", "positions_angstrom": [[2.142, 3.838, 12.064], [10.298, 4.64, 9.683], [1.267, 0.7, 9.366], [2.556, 7.418, 8.779], [0.811, 4.214, 12.926], [7.395, 0.823, 15.911], [2.048, 0.667, 7.952], [3.734, 3.728, 6.019], [1.282, 9.631, 9.877], [0.396, 8.59, 7.735], [4.088, 7.032, 8.429], [5.14, 9.681, 6.9], [4.251, 5.845, 7.342], [3.188, 1.939, 13.837], [5.155, 0.292, 11.617], [7.939, 4.126, 12.428], [0.328, 7.236, 10.05], [3.54, 5.98, 11.791], [7.866, 5.01, 7.63], [4.957, 4.532, 6.703], [5.914, 10.472, 8.102], [8.23, 10.474, 9.352], [1.022, 4.642, 8.592], [4.654, 8.32, 7.639], [8.157, 1.919, 13.711], [6.46, 8.901, 10.3], [7.579, 8.41, 7.93], [7.849, 2.363, 8.369], [8.722, 2.707, 12.405], [9.134, 9.117, 5.858], [0.264, 5.577, 12.179], [1.551, 3.405, 7.681], [7.053, 4.308, 9.984], [1.189, 8.236, 9.083], [7.028, 9.312, 12.925], [10.146, 5.944, 10.708], [4.853, 8.142, 12.124], [7.139, 3.821, 8.449], [5.043, 0.145, 14.546], [9.204, 5.132, 5.487], [3.084, 4.597, 10.969], [6.347, 9.361, 5.824], [3.873, 10.435, 6.227], [2.295, 4.963, 9.594], [5.908, 9.418, 11.751], [7.524, 7.031, 5.743], [6.159, 5.948, 11.959], [10.304, 1.393, 9.106], [2.306, 0.413, 6.369], [5.482, 2.91, 14.735], [7.704, 5.474, 6.081], [7.001, 9.549, 8.925], [0.225, 5.644, 5.874], [2.143, 3.384, 6.139], [7.676, 8.526, 6.305], [5.615, 3.677, 7.92], [6.231, 4.824, 5.675], [2.024, 1.841, 5.635], [4.969, 6.696, 9.72], [8.495, 1.955, 11.001], [0.423, 7.21, 5.418], [0.58, 5.734, 7.468], [1.295, 9.807, 5.703], [1.266, 4.502, 5.31], [0.193, 8.676, 6.143], [4.89, 6.741, 11.312], [7.419, 5.142, 11.291], [8.738, 1.482, 9.456], [8.569, 6.219, 10.931], [8.444, 1.947, 15.321], [2.035, 1.523, 10.457], [4.48, 1.658, 14.769], [9.16, 6.815, 21.856], [9.964, 1.562, 15.611], [7.41, 9.567, 23.629], [5.663, 8.278, 23.249], [3.899, 10.452, 19.986], [2.165, 4.295, 21.666], [1.084, 4.332, 14.502], [3.914, 1.885, 23.688], [0.531, 7.423, 16.283], [7.355, 0.338, 19.99], [3.072, 7.586, 14.885], [9.167, 3.036, 23.254], [0.412, 0.451, 22.155], [5.668, 4.286, 21.669], [0.416, 1.885, 23.683], [6.993, 5.68, 15.557], [2.16, 2.49, 17.862], [5.681, 0.18, 18.026], [9.161, 8.279, 23.248], [9.153, 9.717, 19.568], [3.908, 9.569, 23.623], [7.412, 7.127, 23.676], [7.361, 5.386, 20.126], [8.317, 8.696, 15.894], [4.04, 5.424, 19.896], [7.61, 8.417, 19.101], [7.412, 5.696, 22.149], [7.32, 1.418, 18.043], [7.625, 3.002, 19.26], [2.428, 7.577, 18.782], [5.805, 9.349, 19.522], [3.892, 2.851, 19.763], [2.027, 9.418, 19.508], [3.909, 7.129, 23.675], [3.912, 4.324, 23.621], [1.952, 3.81, 19.429], [6.851, 9.619, 14.859], [0.408, 9.57, 23.62], [3.911, 5.698, 22.149], [5.942, 4.155, 16.244], [5.565, 2.744, 17.806], [7.416, 1.883, 23.69], [3.913, 0.451, 22.161], [0.414, 4.326, 23.617], [3.9, 6.254, 18.089], [5.666, 9.537, 21.671], [2.163, 6.817, 21.851], [5.667, 3.033, 23.256], [2.165, 1.565, 21.867], [2.608, 10.226, 17.83], [5.662, 6.811, 21.859], [5.879, 5.335, 18.027], [2.16, 9.541, 21.665], [9.165, 4.29, 21.666], [2.165, 3.037, 23.252], [5.665, 1.562, 21.874], [3.845, 1.437, 18.293], [0.12, 3.113, 19.459], [9.163, 1.566, 21.87], [7.414, 0.448, 22.162], [0.469, 0.116, 20.09], [4.26, 5.348, 16.123], [0.369, 5.634, 20.005], [2.161, 8.281, 23.245], [2.053, 5.203, 17.917], [5.767, 4.056, 19.591], [0.411, 5.7, 22.144], [7.417, 4.323, 23.624], [9.156, 9.54, 21.669], [9.143, 4.432, 19.538], [0.578, 6.656, 18.074], [0.413, 7.13, 23.671], [5.091, 7.906, 18.322], [1.496, 10.415, 15.335], [3.76, 1.458, 16.215], [7.192, 7.191, 17.232], [10.292, 2.971, 12.649], [9.213, 5.677, 17.839], [8.814, 4.928, 16.027], [4.334, 3.648, 10.791], [10.299, 9.577, 16.375], [3.358, 9.496, 15.78], [1.571, 6.412, 15.054], [7.962, 3.187, 16.288], [5.675, 8.227, 15.613], [1.59, 2.157, 15.6], [0.06, 8.587, 18.628], [4.806, 6.628, 14.42], [9.043, 0.356, 17.954], [3.666, 1.814, 11.67]]}, "structure_after_r2SCAN": {"cell_angstrom": [10.5, 10.5, 29.0], "elements": "O O Si O Si O O O O O Si Si O O O O O O O Si O O Si O O O O O Si O O O O Si O Si O Si O O Si O O O Si O O O Si O Si Si Si Si Si O O O O O O O O O Si Si Si Si O Si O Si O O O Hf O O O O O O O Hf Hf O O O O O Hf Hf O O O O O O Hf Hf O O Hf O Hf O O Hf Hf O Hf Hf O O Hf O Hf O O Hf O O O O O O Hf O Hf O O Hf O O O Hf O Hf Hf O O Hf Hf O O O O Y O O Li O Y Y Li O O Y O Y O Y", "tags": "111011001000011111000100110010101011101010011011010000000011000001111111212212121112222111212211112111111221122112221222212122221122111211222112111111111111111111", "positions_angstrom": [[2.163, 3.829, 12.044], [10.294, 4.636, 9.679], [1.263, 0.697, 9.361], [2.556, 7.418, 8.779], [0.81, 4.174, 12.88], [7.4, 0.729, 15.827], [2.048, 0.667, 7.952], [3.734, 3.728, 6.019], [1.28, 9.632, 9.876], [0.396, 8.59, 7.735], [4.088, 7.032, 8.429], [5.14, 9.681, 6.9], [4.251, 5.845, 7.342], [3.215, 1.818, 13.72], [5.236, 0.282, 11.576], [7.943, 4.113, 12.421], [0.334, 7.234, 10.053], [3.54, 5.985, 11.762], [7.866, 5.01, 7.63], [4.957, 4.532, 6.703], [5.914, 10.472, 8.102], [8.224, 10.471, 9.359], [1.022, 4.642, 8.592], [4.654, 8.32, 7.639], [8.167, 1.862, 13.642], [6.472, 8.856, 10.274], [7.579, 8.41, 7.93], [7.849, 2.363, 8.369], [8.72, 2.689, 12.367], [9.134, 9.117, 5.858], [0.266, 5.553, 12.166], [1.551, 3.405, 7.681], [7.054, 4.316, 9.979], [1.189, 8.236, 9.083], [7.09, 9.244, 12.87], [10.145, 5.941, 10.702], [4.866, 8.139, 12.098], [7.139, 3.821, 8.449], [5.058, 0.004, 14.471], [9.204, 5.132, 5.487], [3.089, 4.598, 10.951], [6.347, 9.361, 5.824], [3.873, 10.435, 6.227], [2.291, 4.974, 9.587], [5.948, 9.385, 11.724], [7.524, 7.031, 5.743], [6.149, 5.93, 11.955], [10.301, 1.379, 9.086], [2.306, 0.413, 6.369], [5.513, 2.758, 14.632], [7.704, 5.474, 6.081], [7.001, 9.549, 8.925], [0.225, 5.644, 5.874], [2.143, 3.384, 6.139], [7.676, 8.526, 6.305], [5.615, 3.677, 7.92], [6.231, 4.824, 5.675], [2.024, 1.841, 5.635], [4.982, 6.687, 9.704], [8.473, 1.967, 10.962], [0.423, 7.21, 5.418], [0.58, 5.734, 7.468], [1.295, 9.807, 5.703], [1.266, 4.502, 5.31], [0.193, 8.676, 6.143], [4.893, 6.738, 11.289], [7.422, 5.136, 11.29], [8.736, 1.477, 9.438], [8.569, 6.219, 10.94], [8.462, 1.844, 15.244], [2.032, 1.539, 10.438], [4.495, 1.52, 14.664], [9.122, 6.651, 21.717], [9.973, 1.412, 15.511], [7.373, 9.404, 23.49], [5.625, 8.115, 23.111], [3.866, 10.312, 19.855], [2.127, 4.132, 21.527], [1.068, 4.24, 14.459], [3.876, 1.721, 23.549], [0.556, 7.332, 16.159], [7.314, 0.198, 19.854], [3.119, 7.443, 14.847], [9.129, 2.873, 23.115], [0.374, 0.288, 22.016], [5.63, 4.123, 21.53], [0.378, 1.722, 23.544], [6.972, 5.555, 15.428], [2.143, 2.371, 17.732], [5.649, 0.025, 17.876], [9.123, 8.116, 23.109], [9.124, 9.577, 19.43], [3.87, 9.406, 23.485], [7.374, 6.964, 23.537], [7.333, 5.248, 19.985], [8.339, 8.589, 15.826], [4.0, 5.289, 19.753], [7.569, 8.288, 18.98], [7.374, 5.532, 22.011], [7.293, 1.269, 17.948], [7.607, 2.871, 19.137], [2.407, 7.445, 18.642], [5.762, 9.208, 19.38], [3.866, 2.72, 19.635], [1.992, 9.275, 19.376], [3.872, 6.966, 23.537], [3.874, 4.161, 23.482], [1.926, 3.694, 19.294], [6.882, 9.505, 14.804], [0.37, 9.407, 23.481], [3.873, 5.535, 22.011], [5.953, 4.016, 16.137], [5.557, 2.6, 17.699], [7.378, 1.719, 23.552], [3.875, 0.288, 22.023], [0.376, 4.162, 23.478], [3.867, 6.115, 17.94], [5.628, 9.374, 21.532], [2.125, 6.654, 21.713], [5.629, 2.87, 23.117], [2.127, 1.402, 21.728], [2.556, 10.106, 17.71], [5.624, 6.648, 21.72], [5.856, 5.2, 17.9], [2.122, 9.378, 21.527], [9.127, 4.127, 21.527], [2.127, 2.873, 23.113], [5.628, 1.398, 21.735], [3.812, 1.314, 18.172], [0.102, 2.989, 19.334], [9.125, 1.402, 21.731], [7.376, 0.285, 22.024], [0.433, -0.031, 19.957], [4.268, 5.18, 15.992], [0.341, 5.502, 19.862], [2.123, 8.118, 23.106], [2.028, 5.076, 17.771], [5.742, 3.921, 19.458], [0.374, 5.537, 22.005], [7.379, 4.16, 23.485], [9.118, 9.377, 21.53], [9.115, 4.302, 19.393], [0.554, 6.528, 17.929], [0.375, 6.966, 23.533], [5.054, 7.766, 18.192], [1.535, 10.296, 15.203], [3.758, 1.344, 16.1], [7.184, 7.06, 17.13], [10.296, 2.94, 12.575], [9.182, 5.57, 17.697], [8.8, 4.846, 15.878], [4.346, 3.665, 10.755], [10.343, 9.474, 16.265], [3.381, 9.362, 15.696], [1.579, 6.337, 14.92], [7.996, 3.097, 16.19], [5.712, 8.107, 15.529], [1.597, 2.027, 15.462], [0.033, 8.439, 18.516], [4.858, 6.497, 14.339], [9.025, 0.229, 17.838], [3.73, 1.785, 11.57]]}, "run_times": ["melt and quench of 2 cells with the learned potential PET-MAD, 64 runs (162 atoms): 1,920 to 5,790 s each on 4 vCPUs (AMD EPYC, Intel Xeon).", "r²SCAN relaxation, 128 runs (162 atoms): 92 to 1,271 s each on 16 vCPUs (AMD EPYC, Intel Xeon).", "HSE06 single point, 4 runs (162 atoms): 438 to 804 s each on 16 vCPUs (AMD EPYC, Intel Xeon)."]}